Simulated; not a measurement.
{"material": "amorphous Nb₀.₉Ga₀.₁O₂.₄ on 4H-SiC", "family": "amorphous insulators on GaN and silicon carbide", "design": {"channel": "4H-SiC", "host": "Nb", "guest": "Ga", "share": 0.1, "nitrogen": 0}, "what": "one cell of amorphous Nb₀.₉Ga₀.₁O₂.₄", "formula": "Ga3Nb27O72", "method": "Quenched from the melt with the learned potential PET-MAD, which also gave the vibrations, and relaxed with its cell in r²SCAN (our DFT code). The gap with vibrations is from one snapshot, so its difference from the gap at rest is noisy. A gap is at Γ. It passes over one filled level for every 20 anions, and up to as many empty ones that are spread over fewer than ten atoms. Our DFT code is version 0.2.0, and VASP is version 6.6.1, in our patched build r10. PET-MAD gives forces in two ways, as the gradient of its energy and by a quicker direct prediction, which needn't agree with it. This cell was quenched with the gradient, and the glasses in the method's own check against measurements with the direct forces. The optical permittivity is from r²SCAN in VASP.", "check_against_measurements": {"summary": "Barriers for holes were compared with 18 photoemission values from three groups, mostly of simple oxides on GaN. A change of insulator within one group's values was 0.63 eV off, against 1.03 eV for predicting no change, but among the metal oxides alone it was hardly better than predicting no change. Barriers for electrons failed the same check (1.6 eV off, no better than no change), and oxynitrides, the interface's own dipole and the other properties are unchecked.", "properties": {"barrier for holes": {"bar": "missed, with an error in a change of 0.63 eV, where 0.5 was allowed and predicting no change gives 1.03", "least_change_taken_as_resolved": "0.65 eV"}}, "failed": {"barrier for electrons": "an error in a change of 1.63 eV, against a bar of 0.50 and 1.60 for predicting no change"}}, "known_limit": "Against 12 measured cases on GaN and SiC, ten of this method's conduction edges were within about 0.8 eV, as often high as low. MgO's was about 3 eV too low, and that of an oxide of Al and Ti 1.5 eV too high. So a change in the barrier for electrons between insulators was no better than predicting none.", "caveats": ["By our own rule, a cell is partly crystallised if its cations' strongest Bragg peak is over half a perfect crystal's. Glassy ones have 0.15 to 0.4 of it, and some lie between.", "The hybrid's gaps of these glasses can miss those of real films by about 2 eV either way. Silica's is 9.9 eV against a measured 8.9 (Afanas'ev and Stesmans, 2000), and MgO's barriers on GaN are 2.3 eV for holes and 0.1 for electrons, against a measured 1.2 and 2.8 (Supardan and colleagues, 2019)."], "quench_ps": 13.8, "partly_crystallised": false, "density_g_cm3": 3.587, "optical_permittivity_zz": 3.652, "gap_ev": {"r2scan": 3.54, "hse06": 4.559, "dielectric_dependent_pbe0": 5.54, "dielectric_dependent_pbe0_with_vibrations": 4.93}, "cations": {"Ga": {"anions_around": 4.333, "median_bond_angstrom": 1.88}, "Nb": {"anions_around": 5.148, "median_bond_angstrom": 1.923}}, "largest_force_left_ev_angstrom": 0.035, "structure_from_learned_potential": {"lattice_angstrom": [[12.134, 0.0, 0.0], [0.0, 12.134, 0.0], [0.0, 0.0, 12.134]], "sites_fractional": [["O", 0.9483, 0.9915, 0.344], ["Nb", 0.7437, 0.1431, 0.5124], ["Nb", 0.1079, 0.8134, 0.5253], ["O", 0.5023, 0.7572, 0.8505], ["Nb", 0.6377, 0.8266, 0.1941], ["O", 0.8071, 0.8402, 0.2524], ["O", 0.2427, 0.8539, 0.4783], ["Nb", 0.0233, 0.0874, 0.4287], ["O", 0.7175, 0.467, 0.8052], ["O", 0.983, 0.1107, 0.732], ["Nb", 0.269, 0.2775, 0.755], ["O", 0.6132, 0.7977, 0.3755], ["O", 0.104, 0.8171, 0.6948], ["O", 0.1245, 0.9862, 0.8466], ["O", 0.3251, 0.7433, 0.0461], ["Nb", 0.9114, 0.4017, 0.0899], ["O", 0.7664, 0.4272, 0.1526], ["O", 0.3851, 0.9531, 0.9284], ["Nb", 0.8617, 0.8517, 0.3868], ["O", 0.3897, 0.2518, 0.057], ["O", 0.6284, 0.9731, 0.2692], ["Nb", 0.0163, 0.9599, 0.7345], ["O", 0.8627, 0.9595, 0.0139], ["O", 0.5481, 0.1126, 0.9003], ["O", 0.5599, 0.4343, 0.6297], ["O", 0.3408, 0.168, 0.8265], ["O", 0.8391, 0.2937, 0.6939], ["O", 0.1736, 0.0452, 0.4216], ["O", 0.8876, 0.2706, 0.0326], ["O", 0.7857, 0.1652, 0.3498], ["Nb", 0.7796, 0.8742, 0.9271], ["O", 0.8172, 0.7147, 0.4634], ["Nb", 0.3702, 0.8058, 0.9175], ["O", 0.4771, 0.0739, 0.1165], ["O", 0.5128, 0.5046, 0.2168], ["O", 0.3077, 0.6218, 0.2677], ["O", 0.6126, 0.0863, 0.4434], ["Nb", 0.1836, 0.6664, 0.7188], ["O", 0.793, 0.1304, 0.8873], ["Nb", 0.8051, 0.5605, 0.4546], ["O", 0.3581, 0.3505, 0.2672], ["O", 0.2538, 0.0855, 0.0312], ["O", 0.4395, 0.9491, 0.4345], ["O", 0.1033, 0.5847, 0.8197], ["O", 0.1706, 0.4315, 0.3759], ["Nb", 0.6574, 0.5319, 0.1931], ["Nb", 0.1057, 0.4316, 0.8767], ["O", 0.1561, 0.2283, 0.6672], ["O", 0.8972, 0.8963, 0.7971], ["Nb", 0.6963, 0.3737, 0.6833], ["Nb", 0.3038, 0.972, 0.3645], ["O", 0.0625, 0.4333, 0.0205], ["Nb", 0.1346, 0.1099, 0.945], ["O", 0.7007, 0.5196, 0.3491], ["O", 0.5887, 0.8596, 0.6052], ["Nb", 0.0386, 0.3816, 0.3771], ["O", 0.3413, 0.1087, 0.2906], ["O", 0.7653, 0.9439, 0.4686], ["Nb", 0.6737, 0.123, 0.2574], ["O", 0.0108, 0.3429, 0.5353], ["O", 0.9152, 0.1477, 0.5327], ["O", 0.6486, 0.5605, 0.0168], ["O", 0.1414, 0.2539, 0.8867], ["O", 0.6312, 0.2545, 0.7563], ["Nb", 0.5965, 0.9186, 0.4575], ["Nb", 0.4216, 0.4937, 0.6005], ["O", 0.5622, 0.2347, 0.2503], ["O", 0.0268, 0.9556, 0.567], ["Ga", 0.3492, 0.7421, 0.198], ["O", 0.9837, 0.3928, 0.2247], ["Nb", 0.412, 0.2231, 0.2085], ["Nb", 0.983, 0.2607, 0.6603], ["O", 0.939, 0.5099, 0.407], ["Ga", 0.8624, 0.1159, 0.0264], ["Nb", 0.5805, 0.7451, 0.7143], ["Nb", 0.6735, 0.105, 0.8051], ["O", 0.6663, 0.8616, 0.0481], ["O", 0.1291, 0.6626, 0.5708], ["O", 0.3551, 0.3586, 0.6478], ["O", 0.2709, 0.7653, 0.8096], ["Nb", 0.7505, 0.5811, 0.9105], ["O", 0.7734, 0.4956, 0.5852], ["O", 0.7039, 0.6817, 0.7676], ["Nb", 0.4178, 0.1074, 0.9851], ["O", 0.0136, 0.7947, 0.4063], ["O", 0.715, 0.0788, 0.6535], ["O", 0.4099, 0.4997, 0.453], ["O", 0.5041, 0.64, 0.6417], ["Ga", 0.3786, 0.4979, 0.3003], ["O", 0.7, 0.2815, 0.5354], ["O", 0.6963, 0.6782, 0.1924], ["O", 0.2879, 0.8735, 0.2533], ["O", 0.302, 0.5799, 0.677], ["O", 0.0436, 0.2187, 0.3543], ["O", 0.6743, 0.9384, 0.8289], ["O", 0.7477, 0.1217, 0.1284], ["O", 0.0171, 0.1045, 0.0343], ["O", 0.255, 0.4146, 0.8391], ["O", 0.0133, 0.3788, 0.7698], ["O", 0.8707, 0.5108, 0.9709], ["O", 0.8154, 0.7251, 0.9424], ["O", 0.4939, 0.7882, 0.1853]]}, "structure_after_r2scan": {"lattice_angstrom": [[12.387, -0.106, 0.192], [-0.106, 12.121, 0.287], [0.192, 0.287, 11.942]], "sites_fractional": [["O", 0.9381, 0.0096, 0.3356], ["Nb", 0.7487, 0.1549, 0.509], ["Nb", 0.1167, 0.8481, 0.5196], ["O", 0.4967, 0.7691, 0.853], ["Nb", 0.6417, 0.8222, 0.1989], ["O", 0.8109, 0.8411, 0.2461], ["O", 0.2656, 0.8513, 0.4929], ["Nb", 0.022, 0.0847, 0.4258], ["O", 0.7171, 0.462, 0.8076], ["O", 0.9851, 0.118, 0.734], ["Nb", 0.2634, 0.2851, 0.7696], ["O", 0.6197, 0.7909, 0.3803], ["O", 0.1119, 0.8376, 0.6897], ["O", 0.1206, 0.9938, 0.858], ["O", 0.3272, 0.7314, 0.0471], ["Nb", 0.9061, 0.3961, 0.0917], ["O", 0.7654, 0.4198, 0.1577], ["O", 0.3621, 0.949, 0.9299], ["Nb", 0.8633, 0.8554, 0.3814], ["O", 0.3926, 0.2444, 0.0516], ["O", 0.6333, 0.9699, 0.2703], ["Nb", 0.0229, 0.966, 0.7421], ["O", 0.8692, 0.9586, 0.0088], ["O", 0.5357, 0.0976, 0.8933], ["O", 0.5667, 0.4469, 0.6278], ["O", 0.3191, 0.1635, 0.8439], ["O", 0.8359, 0.2927, 0.685], ["O", 0.1575, 0.9991, 0.4077], ["O", 0.887, 0.2702, 0.0256], ["O", 0.7833, 0.1853, 0.3423], ["Nb", 0.7821, 0.8753, 0.9271], ["O", 0.8279, 0.7106, 0.4548], ["Nb", 0.3589, 0.8017, 0.9134], ["O", 0.4603, 0.0604, 0.1217], ["O", 0.5188, 0.4999, 0.2329], ["O", 0.3126, 0.6122, 0.2689], ["O", 0.6238, 0.0862, 0.4378], ["Nb", 0.1814, 0.671, 0.7027], ["O", 0.7825, 0.1273, 0.8896], ["Nb", 0.82, 0.5569, 0.4482], ["O", 0.3638, 0.3417, 0.2639], ["O", 0.2458, 0.0832, 0.0507], ["O", 0.45, 0.9449, 0.4224], ["O", 0.0923, 0.5852, 0.8007], ["O", 0.1782, 0.4349, 0.3546], ["Nb", 0.6596, 0.5262, 0.199], ["Nb", 0.0956, 0.436, 0.8762], ["O", 0.1601, 0.2451, 0.6766], ["O", 0.9024, 0.8957, 0.7951], ["Nb", 0.6937, 0.3793, 0.6816], ["Nb", 0.3102, 0.9581, 0.3633], ["O", 0.0544, 0.4467, 0.0222], ["Nb", 0.1368, 0.1132, 0.9577], ["O", 0.7132, 0.5144, 0.3525], ["O", 0.5877, 0.8634, 0.6058], ["Nb", 0.0492, 0.3803, 0.3703], ["O", 0.3337, 0.1065, 0.3013], ["O", 0.7673, 0.9386, 0.4655], ["Nb", 0.6751, 0.1251, 0.2605], ["O", 0.0203, 0.344, 0.5325], ["O", 0.9104, 0.1522, 0.523], ["O", 0.6477, 0.5514, 0.0216], ["O", 0.1375, 0.2635, 0.9006], ["O", 0.6301, 0.2544, 0.7559], ["Nb", 0.6002, 0.9175, 0.451], ["Nb", 0.4238, 0.4978, 0.605], ["O", 0.56, 0.226, 0.239], ["O", 0.0309, 0.9807, 0.5716], ["Ga", 0.3587, 0.7349, 0.1985], ["O", 0.9793, 0.3734, 0.2254], ["Nb", 0.4114, 0.2143, 0.2062], ["Nb", 0.9786, 0.2669, 0.6654], ["O", 0.9505, 0.5079, 0.3955], ["Ga", 0.8635, 0.1131, 0.0243], ["Nb", 0.5756, 0.7468, 0.7173], ["Nb", 0.6684, 0.1023, 0.8051], ["O", 0.672, 0.8679, 0.0512], ["O", 0.1191, 0.6882, 0.5622], ["O", 0.3679, 0.3628, 0.6696], ["O", 0.2664, 0.7563, 0.8052], ["Nb", 0.7475, 0.5776, 0.91], ["O", 0.7885, 0.4933, 0.5856], ["O", 0.6938, 0.6781, 0.7673], ["Nb", 0.408, 0.0966, 0.9866], ["O", 0.0156, 0.8202, 0.4111], ["O", 0.7085, 0.0829, 0.6509], ["O", 0.4081, 0.4905, 0.4576], ["O", 0.4941, 0.6444, 0.6504], ["Ga", 0.3758, 0.4861, 0.3041], ["O", 0.6974, 0.2887, 0.5317], ["O", 0.6975, 0.6745, 0.1914], ["O", 0.2993, 0.8649, 0.2514], ["O", 0.2919, 0.581, 0.6586], ["O", 0.0713, 0.2167, 0.3606], ["O", 0.6801, 0.9347, 0.8269], ["O", 0.7506, 0.118, 0.1293], ["O", 0.015, 0.1062, 0.0433], ["O", 0.2437, 0.4285, 0.8401], ["O", 0.0008, 0.3744, 0.7783], ["O", 0.8648, 0.5085, 0.9696], ["O", 0.8073, 0.7236, 0.9395], ["O", 0.5002, 0.7833, 0.1891]]}, "run_times": ["r²SCAN and HSE06 on the channel's crystal in our DFT code (8 atoms): 8 s on 16 vCPUs (Intel Xeon).", "melt and quench of the insulator on the channel with PET-MAD, 10 runs (275 atoms): 618 to 1,947 s each on 16 vCPUs (AMD EPYC, Intel Xeon).", "r²SCAN relaxation of the stack in our DFT code, 10 runs (371 atoms): 246 to 676 s each on 16 vCPUs (AMD EPYC, Intel Xeon).", "melt, quench and vibrations of the glass with PET-MAD, on its energy's gradient, 6 runs (102 atoms): 3,285 to 3,329 s each on 4 vCPUs (AMD EPYC).", "r²SCAN relaxation of the glass in our DFT code, 6 runs (102 atoms): 168 to 467 s each on 16 vCPUs (AMD EPYC, Intel Xeon).", "levels of the glass in our DFT code, once with HSE06 and twice with dielectric-dependent PBE0, 6 runs (102 atoms): 267 to 766 s each on 16 vCPUs (AMD EPYC, Intel Xeon)."]}